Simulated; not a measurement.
{"formula": "RbNiI3", "space_group": "P6_3/mmc", "property": "altermagnetism and spin splitting", "method": {"name": "r²SCAN+U+rVV10 (U = 2.4 eV on Ni)", "program": "dft", "known_error": "Its classing of a given order agreed with a second analysis for all 137 antiferromagnets in our tests, so it is as sure as the calculated order and structure."}, "notes": ["These values belong to the calculated collinear order, which may well not be the real one, and another order would have others.", "The values leave out spin–orbit coupling.", "The remaining notes are on the crystal's structure and ground state.", "In our tests on five chlorides and bromides, the gap in r²SCAN with a U was up to 1.5 eV too narrow.", "With spin–orbit coupling a gap in r²SCAN+U+rVV10 is usually too narrow, so it needn't be nearer the real one than the gap without.", "r²SCAN+U+rVV10 can choose the wrong magnetic order, or give one to a crystal that really has none."], "caution": "The crystal's structure or ground state is in some doubt; see the notes after the results.", "values": {"is_altermagnet": false, "largest_spin_moment_within_a_sphere_μB": 1.53, "best_other_order_less_best_altermagnet_meV_per_magnetic_atom": -5.6}, "structure": {"cell": {"a": 7.868, "c": 6.669}, "sites": [["Rb", "2c", "1/3", "2/3", 0.25], ["Ni", "2a", 0, 0, 0], ["I", "6h", 0.8379, 0.6758, 0.25]], "relaxed_in": "r²SCAN+U+rVV10 (U = 2.4 eV on Ni)", "starting_structure": "a guess, made by putting other elements into another crystal's structure, and relaxing or resizing it with learned potentials"}, "ground_state": {"method": "r²SCAN+U+rVV10", "program": "dft", "energy_above_hull_meV_per_atom": 26, "magnetic_order": "antiferromagnetic"}, "notes_on_the_results": {"notes": ["In the calculated order, spins are opposed in all of the Ni–Ni pairs at 3.33 Å. The real crystal's pattern can be another.", "It isn't an altermagnet, since a translation takes one spin's atoms to the other's, which makes the two spins' bands the same at every k-point. Of the orders that were searched, the best altermagnet lies 5.6 meV per Ni higher. That compares the best order of each sort on the structure and k-points of the search's rougher runs, and so leaves out what each gains by relaxing. The two oppose about the same shares of the near pairs of spins, so a list of orders by those shares may show them as one.", "The remaining notes are on the crystal's structure and ground state.", "The ground state's band edges weren't searched for again with spin–orbit coupling, so its gap with that may be too wide."]}}